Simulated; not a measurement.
{"material": "amorphous Ga₂₈Sb₁₂Se₆₀", "nominal_atomic_percent": {"Ga": 28.0, "Sb": 12.0, "Se": 60.0}, "how_its_cells_were_made": "A learned potential (a NEP) cooled 6 melts of about 100 atoms (starting temperature 1200 K) at 0.7 K/ps, under 0.3 GPa, and another, PET-MAD, annealed them. VASP, in r²SCAN+rVV10 without spin, then relaxed each glass's atoms and volume at 0 K. The melts were cooled under a load, which was chosen to bring six trial glasses near their measured densities. So fast a quench leaves more disorder than a real glass has, and the composition may really crystallise or unmix.", "cell": "Number 5 of 6. One cell's values scatter about the glass's.", "atoms_in_the_cell": {"Ga": 28, "Sb": 12, "Se": 60}, "structure": {"method": "A learned potential's quench, last relaxed in r²SCAN+rVV10 by our DFT code.", "cubic_cell_side_angstrom": 14.097, "positions_angstrom": {"Ga": [[8.2, 7.23, 0.86], [6.23, 9.64, 8.98], [9.45, 10.25, 2.01], [1.51, 7.78, 1.22], [8.23, 6.84, 6.47], [5.19, 8.12, 5.61], [6.53, 1.27, 8.26], [9.51, 4.3, 1.29], [1.02, 11.15, 10.74], [11.21, 8.74, 5.21], [12.84, 3.57, 9.75], [2.84, 2.78, 9.25], [2.48, 9.89, 7.58], [1.98, 7.91, 12.32], [2.74, 11.28, 0.08], [5.83, 3.7, 0.11], [10.75, 7.07, 8.84], [5.18, 4.18, 6.27], [12.28, 2.71, 13.6], [3.68, 6.65, 9.04], [7.65, 1.15, 4.93], [13.95, 13.26, 13.44], [10.74, 5.8, 12.36], [3.84, 13.1, 9.48], [5.1, 1.44, 11.85], [13.05, 9.8, 7.43], [12.49, 5.93, 6.13], [7.6, 13.95, 10.67]], "Sb": [[11.34, 0.01, 10.44], [3.15, 13.13, 5.42], [12.83, 4.65, 2.77], [3.73, 5.34, 3.01], [10.09, 1.07, 2.44], [12.97, 10.34, 0.61], [8.8, 12.17, 4.84], [13.84, 12.45, 4.9], [7.88, 10.74, 12.73], [2.81, 4.74, 13.02], [8.08, 7.2, 10.88], [5.45, 11.15, 2.99]], "Se": [[13.56, 8.18, 5.61], [8.85, 5.66, 8.39], [6.96, 8.2, 13.15], [5.31, 13.08, 11.4], [0.61, 2.82, 8.42], [1.87, 6.24, 10.57], [4.63, 4.46, 8.64], [12.68, 12.86, 1.3], [4.1, 0.96, 8.0], [1.32, 10.19, 1.79], [13.13, 11.34, 12.11], [3.53, 7.26, 0.03], [3.37, 3.57, 4.89], [5.22, 7.95, 10.28], [10.0, 0.37, 5.25], [4.14, 8.95, 3.68], [8.66, 4.83, 11.85], [10.41, 3.57, 3.42], [2.83, 10.14, 11.92], [7.16, 9.11, 6.69], [6.35, 6.01, 5.15], [8.49, 12.44, 2.25], [7.25, 2.87, 6.59], [6.94, 2.22, 10.45], [13.2, 1.03, 12.06], [8.23, 10.37, 10.13], [9.39, 13.52, 12.18], [13.52, 4.03, 5.18], [1.8, 10.75, 5.39], [7.89, 13.43, 8.4], [3.61, 3.41, 1.25], [1.03, 0.54, 5.38], [10.56, 6.44, 0.65], [7.94, 8.59, 2.8], [12.59, 12.12, 7.12], [10.13, 9.95, 13.82], [2.17, 13.5, 13.67], [4.52, 11.16, 8.04], [11.38, 10.39, 3.51], [10.79, 2.33, 9.43], [1.3, 6.3, 3.09], [5.27, 4.94, 12.26], [12.78, 5.85, 8.52], [3.13, 7.62, 6.88], [10.8, 7.89, 11.13], [12.85, 4.58, 12.07], [7.59, 1.71, 2.67], [5.03, 10.79, 0.49], [9.9, 2.43, 13.93], [2.83, 2.15, 11.56], [14.0, 7.64, 13.51], [3.56, 12.99, 2.91], [1.49, 13.11, 9.54], [10.68, 9.24, 7.67], [10.25, 6.58, 4.98], [0.65, 9.31, 9.1], [6.47, 13.22, 5.4], [6.14, 1.38, 13.94], [13.69, 2.59, 1.44], [7.24, 5.07, 1.59]]}}, "density": {"method": "The volume that VASP's r²SCAN+rVV10 gave after the learned potential's quench.", "known_error": "It was about 4% under the measured density in 32 chalcogenide glasses and films.", "g_per_cm3": 4.83}, "thermal_conductivity": {"method": "Calculated by the harmonic theory of Allen and Feldman, in r²SCAN+rVV10 without spin, by our plane-wave PAW DFT code. That relaxed the cell's atoms again at its volume, to 0.003 eV/Å, and found its force constants by perturbation theory, at 420 eV and Γ. They were interpolated to 4×4×4 wavevectors, with the long-ranged forces of the Born charges. A mode's diffusivity sums its couplings to the others by the heat flux, and we gave that sum's delta function a Gaussian's standard deviation of 0.43 meV, which is four spacings of the lower half of the modes. The modes have Bose–Einstein statistics, and the structure is frozen at every temperature. Anharmonicity, the long free paths of sound waves, any electrons' heat and a film's interfaces are left out.", "known_error": "It usually reads low, and it failed its check on changes. For about 35 chalcogenide glasses and films at room temperature, it gave a median of about 0.75 of the measured value, and 0.6 to 1.15 for eight in ten. Most bulk selenides read about 0.7, as did Ge₂Sb₂Te₅, the best-measured film, while one laboratory's films and two Te-rich glasses mostly read high. It followed the changes among bulk Ge–Ga–Se glasses, but among like tellurides it did worse than assuming none. Other temperatures are unchecked, and many such glasses soften or crystallise below 600 K.", "at_300_k_w_per_m_k": 0.182, "along_x_y_and_z_at_300_k_w_per_m_k": [0.172, 0.182, 0.191], "by_temperature_w_per_m_k": {"100 K": 0.155, "150 K": 0.17, "200 K": 0.176, "250 K": 0.18, "300 K": 0.182, "400 K": 0.184, "500 K": 0.185, "600 K": 0.185}}, "dielectric_response": {"method": "Perturbation theory in r²SCAN+rVV10 by our DFT code, on one shifted k-point, with the ions' part from the harmonic modes at Γ. One soft mode can dominate that part in a cell.", "known_error": "These weren't checked against measurements, and defect levels in a quenched cell's gap can inflate them. In 99 chalcogenide cells the electronic constant was a median 6% above that of a method in VASP, and the static one 9%.", "electronic_dielectric_constant": 7.42, "static_dielectric_constant": 13.1, "mean_born_charges_e": {"Ga": 2.51, "Sb": 3.01, "Se": -1.77}}, "run_times": ["r²SCAN+rVV10 relaxation, perturbation theory with a field and Allen–Feldman sums in our DFT code (100 atoms): 3,112 s on 16 vCPUs (AMD EPYC)."]}